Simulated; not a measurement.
{"film": "Ir", "face": "Ir(111)", "precursor": "IrF6", "co_reactants": ["CH3CH2OH"], "about": "A calculated cycle of thermal atomic layer deposition (ALD), in growth on one face of the film itself, so it says nothing of nucleation on another material. Its values are calculated, and use a measurement only where they say so. The precursor and the process may never have been tried, and volatility wasn't calculated. * marks an adsorbed species, (g) a gas and (s) a solid. Formulas show which atoms are joined, and no multiple bonds.", "caveat": "In rev-vdW-DF2's tests of this slab with Cl, CO and an adatom, a finer k-mesh than the energies' moved an energy of adsorption by up to 0.02 eV (1.0%), a wider cell (where the site was the same) by 0.05 eV (2.3%), and more held layers by 0.06 eV (2.9%), where the percentages are of those energies' mean size.", "series": ["Thermal ALD on Ir(111) with CH3CH2OH, in which the metal's precursor changes", "Thermal ALD on Ir(111) from IrF6, in which the co-reactant changes", "Thermal ALD from IrF6 and CH3CH2OH, in which the film or its face changes"], "conditions": "IrF6 at 10 Pa for 2 s, then CH3CH2OH at 100 Pa for 10 s, each followed by 5 s in vacuum.", "method": {"slab": "The slab was cut from the crystal at rev-vdW-DF2's lattice (a = 3.859 Å), and is 11.1 Å thick, with its lowest 67% of atoms held.", "dft": "Plane-wave PAW DFT in our DFT code. Each adsorbed fragment and each step was calculated alone on a slab about 11 to 14 Å wide. Learned potentials proposed poses and paths, and rev-vdW-DF2 gave the structures and the adsorbates' harmonic vibrations. r²SCAN+rVV10, optB88-vdW and RPBE are single points on those. optB88-vdW is close kin to rev-vdW-DF2, so their agreement shows little. RPBE has no dispersion, and can leave a molecule unbound on those structures, which acts as a false barrier to its landing, so its kinetics means little for bulky precursors.", "network": "The steps were listed by rule: the loss of each ligand, the scissions of small fragments, chosen transfers of H and of ligands, and the ways to volatile products. A step outside that list may be faster. A metal complex or silane that any of our cycles doses is taken only in the pose in which it lands, even where a step makes it on the face. Some have a form that is lower by 0.2 to about 2 eV, so such a step can be far too slow. A larger ligand breaks down only by the one or two routes that a rough search with the learned potential PET-MAD found easiest, and takes H in one order. That choice matters: for one Ru precursor, adding other cycles' carbon fragments cut the growth 7 to 600 times, and the precursor's own deposition thousands of times.", "rates": "Harmonic transition-state theory, on the adsorbates' own modes less a saddle's lowest, with those under 50 cm⁻¹ raised to that, and ideal gases with their full entropy. There's no tunnelling, and equivalent paths count once. Diffusion and a molecule's landing in its adsorbed state are assumed to have no barrier. An atom joins or leaves a solid, with no barrier, as a bare adatom. On a flat face a lone one usually lies well above the solid, so the last ligand may leave more easily at a real step or island. A metal atom can also do so with one of the face's O, as at a kink, and in a further run with one halogen. Either can give etching, which may or may not be real. Where DFT's layers of a compound film's own elements, or of Al or Zn, gather into islands, atoms also pass straight between those and the solids, which can speed etching as well as growth, though a step's values are a lone adatom's. Other atoms first have to leave theirs.", "simulation": "Our own mean-field rate equations, with 15 sites a nm² and nothing fitted to measurements, ran from the clean face for up to 100 cycles. Residues can go on building up for thousands, so even a growth that isn't marked as still changing may later fall, or stop. By-products never return, one with a metal, Si or B but no C or H leaves no faster than its vapour pressure in that functional allows (where it isn't also a reactant, and the calculated solids and 100 Pa of O2 can make it up; RPBE's is often many powers of ten above the others', and can give false etching), and the face keeps its structure. In a cycle, residues stay on top and block the face, and a solid that their chemical potentials favour is only noted. The precursor was also run by itself, on the steps that all its cycles on this face share, and once more with its metal's carbides, nitrides, oxides and phosphides free to grow and one atomic layer of the film within reach. Any carbon of its own can also become graphite, with no barrier, in a third such run, and in no other. In those three its own O, and its N except on a nitride, are crowded as its other fragments are. No other solid has a surface of its own, so the model can miss the growth of an oxide that ends a real window. The cycles ended sooner only where they repeated exactly, or were very slow to integrate. Any others are marked as still changing if their deposit varied by over 5% plus 0.005 atoms a nm² in the last 30, unless they swing. A swing's mean can depend on the time steps. Bare foreign adatoms that are under 1e-20 a site name no solid, unless the face also holds islands of them, or bare carbon chains.", "crowding": "A fragment's binding weakens as in DFT's layers of it, or of one with the same two or more atoms other than H, and steeply beyond the densest, which a small cell can make too sharp for a large ligand. Any other, and NH3, is raised by the layer's spreading pressure times its van der Waals footprint, and if it's volatile by at most its binding. Any attraction in DFT's layers is left out, unless single atoms gather into islands. A gas with a calculated vapour pressure counts as volatile above 1e-4 Pa, a sharp switch that can itself start or stop the growth. Only this cycle's own layers lend their curves, so another cycle on this face may crowd the same fragment differently. A molecule that may lie on top of the layer takes almost no room, so one that evaporates slowly can pile up past a layer. A metal complex's saddle is raised as its reactants are, and any other by the mean of its two sides. There are no hydrogen bonds between unlike species, so NH3 and H2O are hindered too much. In 5678 of our rev-vdW-DF2 calculations of a fragment or a saddle in a layer of another, made after this rule was chosen, the mean rise was 0.52 eV, and 0.80 eV by this rule, whose mean error was 0.50 eV (77% of the rises' mean size). 40% of those layers were of O, CO, Cl or F, and 75% on pure metals. A full layer can jam, since a step's products need their whole size in it, which can give a false lack of growth. Growth can be very sensitive to those sizes: making one residue 7% smaller cut one cycle's a hundredfold, and giving fragments that differ only in H their own sizes, in place of one, moved some onsets by over 200 K, in several functionals alike. The model also assumes that H crowds only H, that bare metal atoms crowd only each other, that a co-reactant's own O, N, halogen, Si, B, Al or Zn species crowd only each other (but for O beside a halide or oxide precursor), and that all the rest crowd each other. In DFT's layers those groups do crowd each other. The assumption stands in for a real layer's defects and for reactions on top of it, so the groups' amounts can add up to more than a real face holds. One further run has a single group. Where a layer was calculated in two cells, and its lone fragment binds more strongly in the wider one than in the narrower, that gain is left out, as is any smaller repulsion."}, "checks_against_measurements": ["This model missed our pass mark against published processes (70% of each outcome right, and temperatures within 50 K, better than guessing their median and 75% in order). So did an earlier version, whose cases guided its changes. It ran at its own doses, on flat faces, and is fitted to no case, but wasn't built blind to any. Growth counted, self-limited or not, at any temperature that the paper tried, unless one foreign solid stayed favoured. The figures are rev-vdW-DF2's. Its new cases are too few for a pass. Of 6 processes that grew the metal, it grew it in 3, but all of those are just old cases with one more dose. In 6 that grew an oxide or a nitride, it grew no metal, but nothing else either. For 7 precursors, its temperatures of decomposition were a mean 219 K from the published ones (42% of the absolute temperature; +162 K with its sign), or 120 K (23%; +40 K) if their carbon can become graphite, against 85 K for guessing their median. Many of the published ones are only upper bounds, and one is disputed. On the old cases, which are no test of the changes, it grew the metal in 19 of the 24 that did (RPBE in 4, and rev-vdW-DF2 in 2 if every adsorbate crowds every other), and wrongly in 3 of the 11 that didn't. It was off by 78 K (16%; +58 K) in 18 lowest reported temperatures of growth, against 47 K for guessing, and by 267 K (50%; +255 K) in 8 of decomposition, or 126 K (24%; +37 K) with graphite, against 86 K. Temperatures outside 50 to 650 °C count as those ends, and without graphite 9 of the 15 precursors didn't decompose below 650 °C. Most of the processes that grew the metal burn the ligands of Ru, Rh or Ir, and none confirms the model's growth from a chloride, or of a silicide or an aluminide.", "Against the tabulated enthalpies of 26 whole reactions of 12 precursors (halides, carbonyls and RuO₄), for each molecule of precursor, the mean absolute error was 1.57 eV (47% of the mean size) in rev-vdW-DF2, 1.59 (47%) in r²SCAN+rVV10, 1.94 (57%) in optB88-vdW and 1.76 (52%) in RPBE. Every one was too far uphill in every method, so the methods' spread doesn't show this error. VASP repeated three of them in all but RPBE, and was a further 0.05 to 0.36 eV uphill (2% to 13% of the error). In rev-vdW-DF2, 93 differences between them of over 0.3 eV (5.1 on average) were 15% off, and 95% had the right sign. So rev-vdW-DF2 missed our pass mark (0.5 eV and 15%). For 3 that burn two precursors' ligands, the mean absolute error was 5.53 eV (8.9% of the mean size) in rev-vdW-DF2, 4.46 (7.1%) in r²SCAN+rVV10, 5.67 (9.1%) in optB88-vdW and 4.88 (7.8%) in RPBE. So rev-vdW-DF2 missed our pass mark (the same).", "Against 15 barriers of small molecules on Ru, Rh, Ir and NiAl, derived from measurements (three are those of functionals that match molecular beams, one of them RPBE), the mean absolute error was 0.41 eV (46% of the mean size) in rev-vdW-DF2, 0.50 (55%) in r²SCAN+rVV10, 0.35 (39%) in optB88-vdW and 0.16 (18%) in RPBE. On average rev-vdW-DF2 put the 7 from the gas 0.56 eV (77%) too low, the 5 splittings on the surface 0.29 eV (31%) too low and the 3 recombinations 0.28 eV (22%) too high. In rev-vdW-DF2, 29 differences between them of over 0.2 eV (0.87 on average) were 58% off, and 86% had the right sign. So rev-vdW-DF2 missed our pass mark (0.2 eV and 25%, with differences under 50% off and 85% right in sign). RPBE met it. Trends between faces are barely tested. No measured case had a halogen, a precursor or a large ligand, or was on Mo or a silicide.", "Against 9 binding energies of H, O and small molecules on Ru, Rh and Ir, derived from measurements, the mean absolute error was 0.33 eV (29% of the mean size) in rev-vdW-DF2, 0.49 (43%) in r²SCAN+rVV10, 0.33 (29%) in optB88-vdW and 0.29 (25%) in RPBE. In rev-vdW-DF2, all of them were too strong. RPBE's error is mostly that of NH₃ and two alkanes, which it binds too weakly or not at all. In rev-vdW-DF2, 7 differences between them of over 0.2 eV (0.61 on average) were 25% off, and 100% had the right sign. So rev-vdW-DF2 missed our pass mark (0.2 eV and 25%, with differences under 50% off and 85% right in sign). Trends between faces are barely tested. No measured case had a halogen, a precursor or a large ligand, or was on Mo or a compound."], "this_network": {"fragments": 56, "steps": {"with a saddle": 82, "with an estimated top": 2, "dropped, since a fragment of theirs falls apart by itself": 1}, "layers": 11}, "how_steps_are_given": "Each functional's list is the reaction energy and the barrier (electronic, in eV), and log10 of the rate constant per second at 200, 300 and 400 °C. All are for the bare face, and count from reactants that lie apart, so crowding changes them. A rate is the constant times each reactant's coverage, and a landing's is for one site at its dose's pressure. The bonds and the prefactor are rev-vdW-DF2's, and the prefactor goes with the electronic barrier at 300 °C. The lists of fastest steps rank only scissions, chosen transfers and desorption, and not additions or most other reverse steps, which may be faster.", "cycle": {"simulation": "rev-vdW-DF2's at 550 °C", "outcome": "self-limited growth, with solid C favoured", "its last cycle's balance for each Ir atom, to two figures, without traces but with side reactions, which an endless supply of gas can make huge": "33 IrF6(g) + 460 CH3CH2OH(g) → Ir(s) + 8.7 IrF5(g) + 23 IrF4(g) + 130 CH2CHOH(g) + 300 CH3CHO(g) + 0.68 CH2CO(g) + 17 C2H2(g) + 34 CO(g) + 480 H2(g) + 61 HF(g) + 0.19 F(g)", "route": "One closed route along that cycle's net flows, for one unit of Ir. Others run beside it, so its net reaction needn't be the balance.", "net": {"reaction": "IrF6(g) + 3 CH3CH2OH(g) → Ir(s) + 3 CH3CHO(g) + 6 HF(g)", "electronic energy, and free energy at 200, 300 and 400 °C with each gas at 1 bar, in eV": {"rev-vdW-DF2": [-3.34, -7.28, -8.01, -8.74], "r²SCAN+rVV10": [-2.82, -6.75, -7.48, -8.21], "optB88-vdW": [-3.07, -7.01, -7.73, -8.47], "RPBE": [-3.64, -7.58, -8.31, -9.04]}, "agreement": "The functionals agree on the sign at 300 °C, where they differ by up to 0.83 eV, or 11% of its mean size.", "by_other_methods": {"about": "Enthalpy at 298 K, partly from measurement. The gases and the solid's free atoms are in each method, in Gaussians, with rev-vdW-DF2's vibrations. The atoms condense by their elements' measured enthalpies of sublimation (CRC Handbook, 2000), and a compound forms from its elements in rev-vdW-DF2. It has no spin–orbit coupling, whose lowering of a heavy atom would put deposition further downhill. No rate or simulation uses it. Against the tabulated enthalpies of 12 reductions of gaseous halides and oxides by H₂, the mean absolute error was 0.46 eV (20% of the mean size) in ωB97M-V, 0.55 (23%) in ωB97M(2) and 0.35 (15%) in CCSD(T). So ωB97M-V missed our pass mark (0.5 eV and 15%). On the 26 reactions by which the slabs' methods were checked, the mean absolute error was 0.72 eV (21% of the mean size) in ωB97M-V, 0.85 (25%) in ωB97M(2) and 0.32 (9.4%) in CCSD(T). On the 3 that burn ligands, the mean absolute error was 1.68 eV (2.7% of the mean size) in ωB97M-V, 1.68 (2.7%) in ωB97M(2) and 0.32 (2.1%) in CCSD(T) (on the 1 that gave a value). No scored case had Rh or Ir.", "enthalpy_at_25_°C_eV": {"CCSD(T)": -5.68, "ωB97M-V": -5.21, "ωB97M(2)": -4.83}}}, "doses": [{"dose": "IrF6", "sum": "IrF6(g) → Ir(s) + 6 F*", "steps": [{"step": "IrF6(g) → IrF6*", "rev-vdW-DF2": [-2.34, 0.0, 3.7, 3.6, 3.6], "r²SCAN+rVV10": [-2.91, 0.0, 3.7, 3.6, 3.6], "optB88-vdW": [-2.52, 0.0, 3.7, 3.6, 3.6], "RPBE": [-1.21, 0.0, 3.7, 3.6, 3.6]}, {"step": "IrF6* → IrF5* + F*", "rev-vdW-DF2": [-0.72, 0.17, 10.6, 10.9, 11.2], "r²SCAN+rVV10": [-0.82, 0.16, 10.8, 11.1, 11.3], "optB88-vdW": [-0.66, 0.18, 10.5, 10.8, 11.1], "RPBE": [-0.29, 0.47, 7.4, 8.3, 8.9], "bonds_at_the_saddle": "Ir–F 2.58 Å", "log10_prefactor": 12.4}, {"step": "IrF5* → IrF4* + F*", "note": "In DFT further bonds parted beyond its top.", "rev-vdW-DF2": [-0.33, 0.43, 8.4, 9.2, 9.8], "r²SCAN+rVV10": [-0.21, 0.5, 7.7, 8.6, 9.3], "optB88-vdW": [-0.36, 0.43, 8.4, 9.2, 9.8], "RPBE": [-0.42, 0.43, 8.4, 9.2, 9.8], "bonds_at_the_saddle": "Ir–F 2.54 Å", "log10_prefactor": 13.0}, {"step": "IrF4* → IrF3* + F*", "rev-vdW-DF2": [-0.56, 0.3, 9.2, 9.8, 10.1], "r²SCAN+rVV10": [-0.58, 0.27, 9.5, 10.0, 10.4], "optB88-vdW": [-0.51, 0.33, 8.9, 9.5, 9.9], "RPBE": [-0.63, 0.32, 8.9, 9.5, 9.9], "bonds_at_the_saddle": "Ir–F 2.14 Å", "log10_prefactor": 12.4}, {"step": "IrF3* → IrF2* + F*", "rev-vdW-DF2": [0.24, 0.56, 7.6, 8.6, 9.3], "r²SCAN+rVV10": [0.44, 0.71, 5.9, 7.2, 8.2], "optB88-vdW": [0.26, 0.57, 7.5, 8.5, 9.3], "RPBE": [0.02, 0.43, 9.0, 9.8, 10.3], "bonds_at_the_saddle": "Ir–F 2.69 Å", "log10_prefactor": 13.5}, {"step": "IrF2* → IrF* + F*", "rev-vdW-DF2": [-0.33, 0.14, 10.7, 10.9, 11.1], "r²SCAN+rVV10": [-0.38, 0.14, 10.7, 11.0, 11.2], "optB88-vdW": [-0.32, 0.13, 10.8, 11.0, 11.2], "RPBE": [-0.25, 0.22, 9.9, 10.3, 10.6], "bonds_at_the_saddle": "Ir–F 2.04 Å", "log10_prefactor": 12.2}, {"step": "IrF* → Ir* + F*", "rev-vdW-DF2": [1.38, 1.38, -1.9, 0.6, 2.4], "r²SCAN+rVV10": [1.44, 1.44, -2.5, 0.1, 2.0], "optB88-vdW": [1.34, 1.34, -1.3, 1.3, 2.9], "RPBE": [1.51, 1.51, -3.3, -0.6, 1.4], "bonds_at_the_saddle": "Ir–F 2.14 Å", "log10_prefactor": 12.8}, {"step": "Ir* → Ir(s)", "reaction_energy_eV": {"rev-vdW-DF2": -1.83, "r²SCAN+rVV10": -1.93, "optB88-vdW": -1.73, "RPBE": -1.72}}]}, {"dose": "CH3CH2OH", "sum": "3 CH3CH2OH(g) + 6 F* → 3 CH3CHO(g) + 6 HF(g)", "steps": [{"step": "CH3CH2OH(g) → CH3CH2OH*", "times": "3", "rev-vdW-DF2": [-0.79, 0.0, 5.1, 5.0, 5.0], "r²SCAN+rVV10": [-1.0, 0.0, 5.1, 5.0, 5.0], "optB88-vdW": [-0.83, 0.0, 5.1, 5.0, 5.0], "RPBE": [0.04, 0.04, 0.5, 0.8, 1.0]}, {"step": "CH3CH2OH* + F* → CH3CH2O* + HF*", "times": "3", "rev-vdW-DF2": [0.18, 0.18, 12.9, 13.1, 13.1], "r²SCAN+rVV10": [0.26, 0.26, 11.9, 12.2, 12.5], "optB88-vdW": [0.22, 0.22, 12.6, 12.9, 13.0], "RPBE": [0.15, 0.15, 13.0, 13.1, 13.1], "bonds_at_the_saddle": "O–H 2.37 Å, H–F 0.94 Å", "log10_prefactor": 14.7}, {"step": "CH3CH2O* → CH3CHO* + H*", "times": "3", "rev-vdW-DF2": [-0.36, 0.19, 12.5, 12.6, 12.6], "r²SCAN+rVV10": [-0.42, 0.19, 12.4, 12.5, 12.6], "optB88-vdW": [-0.29, 0.23, 12.0, 12.2, 12.3], "RPBE": [-0.2, 0.09, 13.0, 13.1, 13.1], "bonds_at_the_saddle": "C–H 1.52 Å", "log10_prefactor": 14.2}, {"step": "CH3CHO* → CH3CHO(g)", "times": "3", "rev-vdW-DF2": [0.92, 0.92, 9.1, 10.7, 11.7], "r²SCAN+rVV10": [1.19, 1.19, 6.3, 8.3, 9.7], "optB88-vdW": [0.9, 0.9, 9.3, 10.8, 11.9], "RPBE": [-0.11, 0.0, 13.0, 13.1, 13.1], "log10_prefactor": 18.8}, {"step": "F* + H* → HF*", "times": "3", "rev-vdW-DF2": [0.08, 0.58, 7.2, 8.2, 8.9], "r²SCAN+rVV10": [0.24, 0.68, 6.2, 7.3, 8.1], "optB88-vdW": [0.11, 0.63, 6.7, 7.8, 8.5], "RPBE": [-0.15, 0.62, 6.9, 7.9, 8.6], "bonds_at_the_saddle": "F–H 1.31 Å", "log10_prefactor": 13.3}, {"step": "HF* → HF(g)", "times": "6", "rev-vdW-DF2": [0.17, 0.17, 11.9, 12.1, 12.2], "r²SCAN+rVV10": [0.22, 0.22, 11.3, 11.6, 11.7], "optB88-vdW": [0.19, 0.19, 11.7, 11.9, 12.0], "RPBE": [0.03, 0.03, 13.0, 13.1, 13.1], "log10_prefactor": 13.5}]}]}, "competing_reactions": {"fastest_steps_of_each_reactant_and_ligand": {"IrF6*": [{"step": "IrF6* → IrF5* + F*", "values": "as above"}, {"step": "IrF6* + H* → IrF5* + HF*", "note": "Its top is the highest of several saddles.", "rev-vdW-DF2": [-0.64, 0.9, 3.7, 5.2, 6.3], "r²SCAN+rVV10": [-0.58, 1.02, 2.3, 4.1, 5.4], "optB88-vdW": [-0.56, 0.95, 3.1, 4.7, 5.9], "RPBE": [-0.44, 1.21, 0.3, 2.5, 4.0], "bonds_at_the_saddle": "Ir–F 2.13 Å, F–H 1.30 Å", "log10_prefactor": 13.1}, {"step": "IrF6* → IrF6(g)", "rev-vdW-DF2": [2.34, 2.34, -8.3, -4.1, -1.2], "r²SCAN+rVV10": [2.91, 2.91, -14.4, -9.1, -5.5], "optB88-vdW": [2.52, 2.52, -10.2, -5.7, -2.6], "RPBE": [1.21, 1.21, 3.7, 5.8, 7.3], "log10_prefactor": 16.5}], "CH3CH2OH*": [{"step": "CH3CH2OH* + F* → CH3CH2O* + HF*", "values": "as above"}, {"step": "CH3CH2OH* → CH3CH2OH(g)", "rev-vdW-DF2": [0.79, 0.79, 8.8, 10.1, 11.0], "r²SCAN+rVV10": [1.0, 1.0, 6.5, 8.3, 9.4], "optB88-vdW": [0.83, 0.83, 8.4, 9.8, 10.7], "RPBE": [-0.04, 0.0, 13.0, 13.1, 13.1], "log10_prefactor": 17.0}, {"step": "CH3CH2OH* → CH3CHOH* + H*", "rev-vdW-DF2": [-0.24, 0.66, 7.6, 8.6, 9.4], "r²SCAN+rVV10": [-0.35, 0.7, 7.2, 8.3, 9.1], "optB88-vdW": [-0.18, 0.75, 6.7, 7.9, 8.7], "RPBE": [0.0, 0.69, 7.4, 8.5, 9.2], "bonds_at_the_saddle": "C–H 1.60 Å", "log10_prefactor": 14.5}]}, "the_precursor_alone": {"about": "One dose and purge of the precursor on the clean face at 400 °C, in rev-vdW-DF2's simulation.", "gases_given_off_less_taken_up_per_nm2": {"IrF6(g)": -7.8, "IrF4(g)": 7.7, "IrF5(g)": 0.0058}, "left_on_each_nm2": {"F*": 16}, "one_of_its_routes": "IrF6(g) → IrF4(g) + 2 F*", "steps": [{"step": "IrF6(g) → IrF6*", "values": "as above"}, {"step": "IrF6* → IrF5* + F*", "values": "as above"}, {"step": "IrF5* → IrF4* + F*", "values": "as above"}, {"step": "IrF4* → IrF4(g)", "rev-vdW-DF2": [2.69, 2.69, -10.9, -6.0, -2.7], "r²SCAN+rVV10": [2.98, 2.98, -13.9, -8.6, -4.8], "optB88-vdW": [2.75, 2.75, -11.5, -6.6, -3.1], "RPBE": [1.31, 1.31, 3.8, 6.1, 7.7], "log10_prefactor": 17.6}]}, "by_thermodynamics": {"about": "Each reactant's most favourable overall reaction by itself or with the film, whatever its rate, among the calculated solids and this network's gases, by rev-vdW-DF2's free energy at 300 °C.", "IrF6": "none", "CH3CH2OH": {"reaction": "CH3CH2OH(g) → 1/2 CO2(g) + 3/2 CH4(g)", "electronic energy, and free energy at 200, 300 and 400 °C with each gas at 1 bar, in eV": {"rev-vdW-DF2": [-0.68, -1.36, -1.48, -1.6], "r²SCAN+rVV10": [-0.68, -1.36, -1.48, -1.6], "optB88-vdW": [-0.71, -1.4, -1.52, -1.63], "RPBE": [-0.92, -1.61, -1.72, -1.84]}, "agreement": "The functionals agree on the sign at 300 °C, where they differ by up to 0.24 eV, or 15% of its mean size."}}, "decomposition_in_the_gas": {"method": "Single points in Gaussian bases in our DFT code, on PBE0-D3(BJ) structures, for the single steps that a search with the learned potential OrbMol-v2 found likeliest. Saddles have transition-state theory's rates, and bonds that break without one a ceiling, from rejoining at every collision. The rates are for 10 Pa of the vapour in 100 Pa of N2, and are forward ones alone, so less is lost where the products rejoin. Surfaces, chains and routes of several steps aren't counted, and can be far faster. Against 5 measured rates of silanes' and aluminium alkyls' eliminations at high pressure, the rates were off by a mean factor of 18.1 in ωB97M-V, 19.8 in PBE0-D3(BJ) and 86.0 in r²SCAN-D4. As free-energy barriers, in ωB97M-V, 8 differences between them of over 0.2 eV (0.68 on average) were 29% off, and 100% had the right sign. So ωB97M-V missed our pass mark (tenfold, with differences under 50% off and 85% right in sign). No transition metal's rate was checked, nor the slowing at low pressure. These rates aren't in the simulation.", "IrF6": {"fastest_at_400_°C": "IrF6 → IrF5 + F", "log10 of a ceiling on the calculated channels' forward rate per second at 200, 300 and 400 °C": {"ωB97M-V": [-12.5, -7.4, -4.0], "PBE0-D3(BJ)": [-14.9, -9.2, -5.4], "r²SCAN-D4": [-21.1, -14.2, -9.4], "ωB97M(2)": [-13.8, -8.3, -4.7], "CCSD(T)": [-13.4, -8.0, -4.5]}}, "CH3CH2OH": {"fastest_at_400_°C": "CH3CH2OH → C2H4 + H2O", "log10 of the calculated channels' forward rate per second at 200, 300 and 400 °C": {"ωB97M-V": [-16.4, -11.2, -7.5], "PBE0-D3(BJ)": [-16.1, -10.9, -7.2], "r²SCAN-D4": [-14.7, -9.7, -6.2], "ωB97M(2)": [-16.9, -11.6, -7.8], "CCSD(T)": [-17.1, -11.8, -7.9]}}}}, "simulated_growth": {"about": "Simulated every 25 °C. Growth is the metal's atoms a nm² in the last cycle, and counts from 0.15. It's unlimited, as in chemical vapour deposition, if it's over 30 or if a dose of the precursor by itself still deposits over a quarter as much after 200 to 1,900 s of it, on the shared steps, which lack any traps or routes that this cycle's add. That deposit may then still be changing, by tenfold or more. What one reactant deposits otherwise is named at about that share, and etching is a net loss of the metal. Such rates assume an endless supply of gas. Self-limited growth needn't be saturated, since the cycle may clear the residues that stop a reactant by itself. A window is where growth is self-limited, the metal's share of the deposit is within 9 at.% of the film's, the precursor doesn't go on depositing with its residues, and no foreign solid is named. One is named only if it's favoured at the end of every dose (in unlimited growth, of the precursor's), among the elements and the incomplete set of compounds, nearly all binary, that were calculated. The face also has to hold over one atom a nm² of each of its foreign elements, even if only in whole ligands, so a solid may be favoured within a window too. Of several, the one that gains most for each of its atoms is named, though another may be more stable. Where the cycles swing, and no solid passes that test in all of them, one that passes it in over half of them is named. All four functionals put every checked deposition from a halide, a carbonyl or RuO4 too far uphill, by about half of its enthalpy's mean size, so a lack of growth, or etching, may be false even where they agree.", "doubt": "IrF4 leaves as fast as its vapour pressure in the model allows at 50 °C in optB88-vdW. That rate is an upper bound, and the pressure can be several powers of ten off, so any etching, onset or end of growth there is unsure. Up to 400 °C the film is etched as IrF4 in only some functionals (375 to 400 °C in RPBE), so that may be their error.", "rev-vdW-DF2": {"outcomes": {"50 to 525 °C": "no growth of Ir, with solid C favoured", "550 to 650 °C": "self-limited growth, with solid C favoured"}, "°C": [100, 150, 200, 250, 300, 350, 400], "Ir in a cycle": [0, 0, 0, 0, 0, 0, 0], "Ir from the precursor alone": [0, 0, 0, 0, 0, 0, 0], "at_400_°C_where_the_cycles_give_no_growth": {"left_on_each_nm2": {"C*": 3.5, "CH*": 1.1, "C2*": 0.62, "CHC*": 0.18}, "most_limiting_step": "IrF* → Ir* + F*, in the dose and purge of IrF6. Its barrier on the bare face is 1.38 eV. Made ten times faster both ways, it raises the growth a few cycles later from 0.00077 to 0.0076, the most of 39 tried that pile up no residue. Over the last 20 of 200 more cycles the mean growth is 0.0076 with that haste, and 0.00077 without. It makes a bare adatom, which real growth may not need."}}, "r²SCAN+rVV10": {"outcomes": {"50 °C": "no growth of Ir, with solid C favoured", "75 °C": "no growth of Ir, with solid IrF3 favoured", "100 °C": "no growth of Ir", "125 to 600 °C": "no growth of Ir, with solid C favoured", "625 °C": "self-limited growth, with solid C favoured", "650 °C": "etching, with solid C favoured"}, "°C": [100, 150, 200, 250, 300, 350, 400], "Ir in a cycle": [0, 0, 0, 0, 0, 0, 0], "Ir from the precursor alone": [0, 0, 0, 0, 0, 0, 0], "where_the_layer_swings_from_cycle_to_cycle_so_that_the_last_ones'_mean_is_given": "50 °C", "at_400_°C_where_the_cycles_give_no_growth": {"left_on_each_nm2": {"CH*": 3.8, "C*": 1.9, "C2*": 0.63, "CHC*": 0.59}, "most_limiting_step": "IrF* → Ir* + F*, in the dose and purge of IrF6. Its barrier on the bare face is 1.44 eV. Made ten times faster both ways, it raises the growth a few cycles later from 3.5e-05 to 0.00035, the most of 42 tried that pile up no residue. Over the last 20 of 200 more cycles the mean growth is 0.00035 with that haste, and 3.5e-05 without. It makes a bare adatom, which real growth may not need."}}, "optB88-vdW": {"outcomes": {"50 to 175 °C": "no growth of Ir, with solid C favoured", "200 to 225 °C": "no growth of Ir", "250 to 500 °C": "no growth of Ir, with solid C favoured", "525 to 600 °C": "self-limited growth, with solid C favoured", "625 to 650 °C": "etching, with solid C favoured"}, "°C": [100, 150, 200, 250, 300, 350, 400], "Ir in a cycle": [0, 0, 0, 0, 0, 0, 0], "Ir from the precursor alone": [0, 0, 0, 0, 0, 0, 0], "at_400_°C_where_the_cycles_give_no_growth": {"left_on_each_nm2": {"C*": 3.9, "CH*": 0.44, "C2*": 0.33, "CHC*": 0.097}, "most_limiting_step": "IrF* → Ir* + F*, in the dose and purge of IrF6. Its barrier on the bare face is 1.34 eV. Made ten times faster both ways, it raises the growth a few cycles later from 0.0025 to 0.024, the most of 40 tried that pile up no residue. Over the last 20 of 200 more cycles the mean growth is 0.024 with that haste, and 0.0025 without. It makes a bare adatom, which real growth may not need."}}, "RPBE": {"outcomes": {"50 °C": "no growth of Ir", "75 to 350 °C": "no growth of Ir, with solid C favoured", "375 to 650 °C": "etching, with solid C favoured"}, "°C": [100, 150, 200, 250, 300, 350, 400], "Ir in a cycle": [0, 0, 0, 0, -0.006, -0.089, -2.6], "Ir from the precursor alone": [0, 0, 0, 0, 0, -0.47, -4.4], "still_changing_in_the_last_cycle": "375 to 650 °C", "at_350_°C_where_the_cycles_give_no_growth": {"left_on_each_nm2": {"C*": 4.0}}}, "rev-vdW-DF2, if every adsorbate crowds every other": {"50 to 175 °C": "no growth of Ir, with solid C favoured", "200 to 300 °C": "no growth of Ir", "325 to 525 °C": "no growth of Ir, with solid C favoured", "550 to 650 °C": "self-limited growth, with solid C favoured"}, "rev-vdW-DF2, if a metal atom can join or leave the film with one halogen, as at a kink": {"50 to 75 °C": "no growth of Ir, with solid C favoured", "100 to 200 °C": "self-limited growth, with solid C favoured", "225 to 650 °C": "etching, with solid C favoured"}}, "one_simulated_cycle": {"about": "Cycle 10 of rev-vdW-DF2's simulation at 550 °C, on each nm². Only the largest amounts are given.", "doses": [{"dose": "IrF6", "gases_given_off_less_taken_up": {"IrF6(g)": -6.0, "IrF4(g)": 4.2, "IrF5(g)": 1.6, "F(g)": 0.033}, "left_after_its_purge": {"F*": 11, "C2*": 2.4}}, {"dose": "CH3CH2OH", "gases_given_off_less_taken_up": {"H2(g)": 88, "CH3CH2OH(g)": -85, "CH3CHO(g)": 54, "CH2CHOH(g)": 24, "HF(g)": 11, "CO(g)": 6.2, "C2H2(g)": 3.1}, "left_after_its_purge": {"C*": 4.2, "C2*": 0.32}}]}, "simulated_window_up_to_400_°C": {"rev-vdW-DF2": "none", "r²SCAN+rVV10": "none", "optB88-vdW": "none", "RPBE": "none", "agreement": "No functional has one.", "rev-vdW-DF2, if every adsorbate crowds every other": "none", "rev-vdW-DF2, if a metal atom can join or leave the film with one halogen, as at a kink": "none"}}